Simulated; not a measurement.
{"formula": "Os", "space_group": "P6_3/mmc", "property": "sound speeds, the Debye temperature, and rough estimates of the thermal conductivity", "method": {"name": "Christoffel's equation for sound, starting from the crystal as relaxed in optB88-vdW", "program": "VASP 6.6.1", "run_in": "optB88-vdW", "by_quantity": ["Debye temperature, longitudinal speed of sound, transverse speed of sound: optB88-vdW, from the elastic constants"], "in_general": "The elastic constants, from strained cells in the ground state's own method, give the speeds and the Debye temperature. Cahill's model gives the conductivity of a glass, and Slack's formula a rough one for the crystal, with no scattering calculated and the anharmonicity guessed from Poisson's ratio. In our test on 51 measured crystals, with r²SCAN's elastic constants, Slack's was typically off by a factor of 2.6, either way. The ground state's own program gives the stresses. Our own scripts fit the elastic constants to them, and apply the published formulas."}, "structure": {"cell": {"a": 2.76, "c": 4.353}, "sites": [["Os", "2c", "1/3", "2/3", 0.25]], "relaxed_in": "optB88-vdW", "starting_structure": "a measured one from the Crystallography Open Database"}, "values": {"longitudinal_sound_speed_of_a_polycrystal_in_km/s": 5.76, "shear_sound_speed_of_a_polycrystal_in_km/s": 3.38, "Debye_mean_of_the_sound_speeds_in_km/s": 3.75, "highest_sound_speed_in_any_direction_in_km/s": 6.04, "lowest_sound_speed_in_any_direction_in_km/s": 3.34, "acoustic_impedance_of_a_polycrystal_in_MRayl": 126.7, "Debye_temperature_from_the_elastic_constants_in_K": 459, "least_lattice_thermal_conductivity_at_300_K_by_Cahill's_model_in_W/(m_K)": 1.03, "lattice_thermal_conductivity_at_300_K_by_Slack's_formula_in_W/(m_K)": null}, "notes_on_the_results": {"notes": ["Sound, from the elastic constants by VASP's optB88-vdW: in a polycrystal 5.76 km/s lengthwise and 3.38 in shear, from a bulk modulus of 394 GPa, a shear modulus of 252 GPa and a density of 21.99 g/cm³. Its acoustic impedance is 126.7 MRayl.", "The three waves' speeds in km/s are 5.70, 3.35 and 3.34 along a; 6.04, 3.34 and 3.34 along c. Over all directions they range from 3.34 to 6.04.", "Debye temperature: 459 K, from a mean speed of 3.75 km/s, which is over the single crystal's directions and weights the slowest waves most.", "Cahill's model gives 1.03 W/(m K) at 300 K for the conductivity that its lattice would have as a glass, which is roughly the least that it could have.", "In optB88-vdW it is a metal, whose electrons carry and scatter heat, so Slack's estimate is left out."]}, "run_times": {"this_calculation": ["The learned potential PET-OMat, finite-difference Hessian to precondition DFT's relaxation, 4 runs (2 atoms): 1 to 10 s each on 4 vCPUs (AMD EPYC), summing to 21 s.", "VASP, optB88-vdW relaxation in a fixed cell for the elastic constants, 4 runs (2 atoms, 15,979 k-points): from 56 s (1 step) to 8.2 min (2 steps) on 16 vCPUs, summing to 15 min.", "Together these used 4.1 vCPU-hours."]}}